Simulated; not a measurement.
{"reaction": "[Al(SMe)3]2 → 2 Al(SMe)3", "what": "Splitting the dimer of tris(methanethiolato)aluminium, in the gas", "ligands": {"SMe": "methanethiolato"}, "about": "Each species is calculated as one uncharged molecule in vacuum, in its lowest form found, whatever its form in a real solid, liquid or vapour. Molecules are chosen to fill series, and some have never been made.", "series": ["Splitting the dimer of M(SMe)3, in the gas", "Splitting the dimer of AlZ3, in the gas"], "method": {"program": "The DFT code, in Gaussian basis sets, with all electrons and scalar relativity (X2C).", "structures": "Shapes, conformers and spins were searched with the learned potential OrbMol-v2. The lowest few of each spin were then relaxed in PBE0-D3(BJ), which also gave the harmonic vibrations. That used x2c-TZVPPall on C and H, and the energies' basis on other atoms.", "energies": "Single points on those structures, each with a search for lower electronic states, in x2c-TZVPPall (quadruple zeta from K on) with added diffuse functions, and with no counterpoise correction. Open shells are unrestricted, and so is a singlet where that lowers it. Each species has the spin that is lowest in ωB97M-V, which is the main method. ωB97M(2) is a double hybrid.", "CCSD(T)": "On restricted Hartree–Fock orbitals, in x2c-TZVPPall, plus MP2's change on going to x2c-QZVPPall with added diffuse functions. Hf to Hg instead have cc-pwCVTZ-PP and cc-pwCVQZ-PP, with core potentials. The valence is correlated, with any shells just under it, and the rest is frozen. It isn't extrapolated to a complete basis.", "thermal_terms": "An ideal gas at 1 bar, of rigid rotors with PBE0-D3(BJ)'s unscaled harmonic vibrations. The entropy of modes under about 100 cm⁻¹ is damped by Grimme's formula. Only one conformer counts, so entropies and free energies of floppy molecules are rough. All the methods share these terms, and the spin–orbit shift.", "charges_and_bond_orders": "Intrinsic charges and spin populations come from the DFT code's own form of intrinsic atomic orbitals, and bond orders are Wiberg–Mayer indices in similar orbitals.", "spin_orbit_coupling": "Only degenerate radicals' first-order lowering is counted, from their PBE0 orbitals, or for a free atom from the DFT code's built-in PBE atom."}, "check_against_measurements": "This reaction counts as unchecked, as the check had too few cases like it. On 20 measured enthalpies of splitting dimers (halides of Li, Na, K, Al, Ga, In, Sn and Fe, and Al2Me6), ωB97M-V is off by a mean of 5 kJ/mol (3.1%), and passes the marks that were set beforehand.", "check_of_the_search": "Of 139 random reactions that were searched again, with 2.5 times the effort and other random starts, 0 of 263 species and 2 of 32 saddles came out over 4 kJ/mol lower. The largest fall in a barrier was 41 kJ/mol (13%). The reaction enthalpies moved by a mean of 0.1 kJ/mol (0.04%). That leaves out 1 whose repeat hadn't ended.", "products_less_reactants": {"enthalpy_at_298_K_kJ_per_mol": {"ωB97M-V": 171.8, "PBE0-D3(BJ)": 189.6, "r²SCAN-D4": 170.3, "ωB97M(2)": 169.6, "CCSD(T)": 167.8}, "agreement": "The 5 values agree on its sign. They span 22 kJ/mol, or 13% of ωB97M-V's.", "its_parts_kJ_per_mol": {"ωB97M-V electronic energy": 176.9, "spin–orbit shift": 0.0, "PBE0-D3(BJ) zero-point energy": -7.5, "heating to 298 K": 2.5}, "PBE0-D3(BJ)_entropy_at_298_K_J_per_mol_K": 215, "ωB97M-V_Gibbs_energy_at_1_bar_kJ_per_mol": {"298 K": 108, "500 K": 68, "700 K": 30}, "D3(BJ)_dispersion's_part_of_PBE0's_value_kJ_per_mol": 48.4}, "ceilings_on_the_rate": {"method": "A rough ceiling, as no path was searched: the equilibrium constant, times the rate at which the two products would rejoin if every collision of hard spheres 5 Å across did so, and at most kT/h. A barrier to rejoining, a change of spin or the need to line up makes the real rate lower, perhaps by powers of ten. It's the forward rate alone, in the high-pressure limit, so a small molecule at a reactor's pressure can be far slower, and a surface far faster. The rates aren't checked against measurements, and an error of 10 kJ/mol changes one 8-fold at 300 °C. The methods share their entropies, whose error can be tenfold too, and isn't in the spread.", "200 °C": {"log10_of_the_rate_per_s": {"ωB97M-V": 1.3, "PBE0-D3(BJ)": -0.7, "r²SCAN-D4": 1.4, "ωB97M(2)": 1.5, "CCSD(T)": 1.7}, "spread_across_methods_in_powers_of_ten": 2.4, "in_ωB97M-V": {"set_by": "the products' parting", "ΔH_kJ_per_mol": 169, "log10_of_the_prefactor_of_exp(−ΔH/RT)_per_s": 20.0}}, "300 °C": {"log10_of_the_rate_per_s": {"ωB97M-V": 4.4, "PBE0-D3(BJ)": 2.8, "r²SCAN-D4": 4.5, "ωB97M(2)": 4.6, "CCSD(T)": 4.8}, "spread_across_methods_in_powers_of_ten": 2.0, "in_ωB97M-V": {"set_by": "the products' parting", "ΔH_kJ_per_mol": 168, "log10_of_the_prefactor_of_exp(−ΔH/RT)_per_s": 19.7}}, "400 °C": {"log10_of_the_rate_per_s": {"ωB97M-V": 6.6, "PBE0-D3(BJ)": 5.2, "r²SCAN-D4": 6.7, "ωB97M(2)": 6.7, "CCSD(T)": 6.9}, "spread_across_methods_in_powers_of_ten": 1.7, "in_ωB97M-V": {"set_by": "the products' parting", "ΔH_kJ_per_mol": 166, "log10_of_the_prefactor_of_exp(−ΔH/RT)_per_s": 19.4}}}, "species": [{"species": "[Al(SMe)3]2", "name": "tris(methanethiolato)aluminium dimer", "formula": "C6H18Al2S6", "spin": "singlet", "starts_relaxed": {"by the learned potential": 72, "by DFT, until clearly higher": 3}, "in_PBE0-D3(BJ)": {"bonds_to_the_centre": [{"ligand": "SMe", "count": 4, "distances_Å": {"Al–S": 2.195}, "bond_order": 0.95, "relaxed_force_constant_N_per_m": 204, "ligand's_intrinsic_charge_e": -0.27}, {"ligand": "SMe", "count": 2, "binds": "bridging", "distances_Å": {"Al–S": [2.337, 2.354]}, "sum_of_those_bonds'_orders": 1.22, "ligand's_intrinsic_charge_e": -0.1}], "angles_degrees": {"S–Al–S": [96, 106, 109, 111, 112, 120]}, "distance_between_the_centres_Å": 3.13, "bond_order_between_the_centres": 0.06, "centre's_charge_e": {"intrinsic": 0.64, "Bader": 2.3}, "dipole_moment_D": 0.01, "highest_filled_level_eV": -6.77, "orbital_gap_eV": 5.69, "zero_point_energy_kJ_per_mol": 628.5, "entropy_at_298_K_J_per_mol_K": 706, "strongest_harmonic_infrared_bands_[cm⁻¹,km/mol]": [[416, 98], [455, 244], [557, 203], [1475, 46], [3061, 116]], "atoms_Å": "Al 0.000 0.000 0.000; C 1.531 1.469 2.276; S 1.691 -0.119 1.394; H 2.267 1.461 3.078; H 0.541 1.597 2.715; H 1.740 2.305 1.612; C -0.860 2.306 -2.254; S -0.433 2.263 -0.484; H -0.822 1.298 -2.665; H -1.862 2.718 -2.355; H -0.133 2.948 -2.747; C 1.582 -0.611 -2.548; S 0.006 -1.196 -1.838; H 1.757 -1.185 -3.456; H 2.406 -0.777 -1.857; H 1.535 0.447 -2.807; Al -2.471 1.832 0.576; C -4.013 0.368 -1.694; S -4.165 1.957 -0.812; H -4.753 0.380 -2.493; H -3.026 0.237 -2.137; H -4.224 -0.467 -1.029; C -1.615 -0.479 2.828; S -2.039 -0.432 1.058; H -1.654 0.527 3.242; H -0.612 -0.890 2.929; H -2.340 -1.124 3.318; C -4.046 2.432 3.130; S -2.472 3.023 2.418; H -4.215 2.995 4.047; H -4.872 2.609 2.445; H -3.999 1.371 3.375"}}, {"species": "Al(SMe)3", "name": "tris(methanethiolato)aluminium", "formula": "C3H9AlS3", "spin": "singlet", "starts_relaxed": {"by the learned potential": 32, "by DFT, until clearly higher": 1}, "in_PBE0-D3(BJ)": {"bonds_to_the_centre": [{"ligand": "SMe", "count": 3, "distances_Å": {"Al–S": 2.173}, "bond_order": 1.03, "relaxed_force_constant_N_per_m": 225, "ligand's_intrinsic_charge_e": -0.24}], "angles_degrees": {"S–Al–S": [120]}, "centre's_charge_e": {"intrinsic": 0.71, "Bader": 2.25}, "dipole_moment_D": 0.01, "highest_filled_level_eV": -6.98, "orbital_gap_eV": 6.33, "zero_point_energy_kJ_per_mol": 310.5, "entropy_at_298_K_J_per_mol_K": 460, "strongest_harmonic_infrared_bands_[cm⁻¹,km/mol]": [[575, 271], [718, 19], [1352, 24], [1474, 72], [3072, 50]], "atoms_Å": "Al 0.000 0.000 0.000; C 1.543 -0.252 2.651; S 1.532 -1.128 1.049; H 1.818 0.792 2.525; H 2.291 -0.744 3.269; H 0.575 -0.322 3.142; C -2.132 2.196 -0.339; S -0.993 1.663 0.985; H -2.713 3.023 0.066; H -1.584 2.540 -1.212; H -2.810 1.393 -0.622; C 0.575 -1.953 -2.310; S -0.541 -0.535 -2.035; H 1.618 -1.651 -2.242; H 0.376 -2.315 -3.317; H 0.375 -2.753 -1.601"}}], "notes_on_the_results": {"remarks": ["The dimer is bridged by 2 SMe."]}, "run_times": ["search over shapes, conformers and spins, with the learned potential OrbMol-v2, 2 runs (16 to 32 atoms): 94 to 642 s each on 4 vCPUs (AMD EPYC).", "PBE0-D3(BJ) relaxations and vibrations, in the DFT code (32 atoms): 1,005 s on 16 vCPUs (AMD EPYC).", "single points in four functionals, with PBE0's charges and bond orders, in the DFT code (32 atoms): 169 s on 16 vCPUs (AMD EPYC).", "PBE0-D3(BJ) relaxations and vibrations, in the DFT code (16 atoms): 117 s on 8 vCPUs (AMD EPYC).", "single points in four functionals, with PBE0's charges and bond orders, in the DFT code (16 atoms): 73 s on 8 vCPUs (AMD EPYC).", "CCSD(T) in a triple-zeta basis, and MP2 in a quadruple-zeta one, in the DFT code (32 atoms): 58 s on one H200.", "CCSD(T) in a triple-zeta basis, and MP2 in a quadruple-zeta one, in the DFT code (16 atoms): 190 s on 16 vCPUs (AMD EPYC)."]}